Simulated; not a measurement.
{"formula": "C4H5N3O4S", "space_group": "P2_1/c", "property": "effective masses", "method": {"name": "r²SCAN+rVV10 without spin–orbit coupling or phonons, as the bare bands' conductivity masses, averaged over each edge's carriers at 300 K", "program": "The DFT code and BoltzTraP2 26.3.1"}, "notes": ["A carrier's mass is the harmonic mean over directions.", "The distance to the next band is the least at one k-point, among the states within 0.1 eV of the edge.", "Values are capped at 50 mₑ. A heavier mass is only rough, and the interpolation's noise can make it far too light.", "The remaining notes are on the crystal's structure and ground state.", "In a crystal of molecules, the gap in r²SCAN+rVV10 was typically 35 to 45% narrower than by G₀W₀ in our tests."], "structure": {"cell": {"a": 3.585, "b": 10.062, "c": 18.687, "beta": 96.36}, "sites": [["C", "4e", 0.0653, 0.1771, 0.3965], ["C", "4e", 0.2407, 0.0401, 0.3832], ["C", "4e", 0.2849, 0.0134, 0.0818], ["C", "4e", 0.3474, 0.1931, 0.1674], ["H", "4e", 0.0871, 0.6075, 0.0154], ["H", "4e", 0.2411, 0.5797, 0.5534], ["H", "4e", 0.2884, 0.2429, 0.7692], ["H", "4e", 0.4363, 0.691, 0.9127], ["H", "4e", 0.4446, 0.1238, 0.708], ["O", "4e", 0.0834, 0.2303, 0.8554], ["O", "4e", 0.1053, 0.689, 0.0449], ["O", "4e", 0.2043, 0.5479, 0.93], ["O", "4e", 0.4048, 0.0308, 0.3283], ["N", "4e", 0.3607, 0.2186, 0.7193], ["N", "4e", 0.416, 0.1174, 0.0534], ["N", "4e", 0.4479, 0.2189, 0.1017], ["S", "4e", 0.196, 0.0301, 0.1709]], "relaxed_in": "r²SCAN+rVV10", "starting_structure": "a measured one from the Crystallography Open Database"}, "values": {"electron_mass_mₑ": 4.7, "electron_masses_by_direction_mₑ": {"along a": 1.7, "normal to the ab plane": 41, "along b": "over 50"}, "electron_density_of_states_mass_mₑ": 5.2, "effective_density_of_conduction_states_at_300_K_per_cm3": 3e+20, "conduction_bottom_at": "Γ", "distance_to_the_next_conduction_band_eV": 0.0, "hole_mass_mₑ": 4.3, "hole_masses_by_direction_mₑ": {"at 3° from a": 1.6, "at 3° from the normal to the ab plane": 22, "along b": 23}, "hole_density_of_states_mass_mₑ": 5.5, "effective_density_of_valence_states_at_300_K_per_cm3": 3.2e+20, "valence_top_at": "Γ", "distance_to_the_next_valence_band_eV": 0.0}, "ground_state": {"method": "r²SCAN+rVV10", "program": "dft", "energy_above_hull_meV_per_atom": 189, "magnetic_order": "none"}, "notes_on_the_results": {"notes": ["Electrons, whose edge lies at Γ: 1.68 mₑ along a, 40.7 normal to the ab plane and 55 along b, with a harmonic mean of 4.69. Their density-of-states mass, with all bands and valleys, is 5.24 mₑ. At the edge's own wavevector, the next band lies 0.04 eV higher. Among the states within 0.1 eV of the edge, that vertical distance falls to zero."], "on_the_method": {"known_error": "We have no test on crystals of molecules or on bands as narrow as its electrons' and holes', whose masses depend strongly on the functional, and whose real carriers often hop as small polarons."}}, "run_times": {"this_property": ["r²SCAN+rVV10 single point with band energies, 5 runs (68 atoms, 16 k-points): from 31 s (bands at 34 k-points) to 2.4 min (bands at 320 k-points) on 16 vCPUs (Intel Xeon), summing to 7.6 min.", "BoltzTraP2, band interpolation and Boltzmann transport (68 atoms, 8 bands, 225 irreducible k-points): 4 s on 4 vCPUs (AMD EPYC).", "Together these used 2.0 vCPU-hours."]}}